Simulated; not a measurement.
{"formula": "Al2O3", "crystal": "Al2O3", "space_group": "R-3c", "property": "how much a point defect lowers the lattice thermal conductivity", "of": {"defect": "N on O's site", "site": "18e (0.3063, 0, 0.25)", "charge": 5, "unpaired_electrons": 0, "guest's_distance_from_that_site_in_r²SCAN_Å": 1.49, "masses_amu": {"N": 14.0, "O": 16.0}, "1e20_per_cm3_as_percent_of_the_atoms": 0.085}, "series": ["Defects on O's site in Al2O3, at a charge of +5, as scatterers of heat", "N on O's site in Al2O3, at each charge, as a scatterer of heat", "N on O's site in different crystals, at a charge of +5, as a scatterer of heat"], "method": {"programs": "VASP 6.6.1 for the forces, phono3py 4.13 for three-phonon scattering and the Boltzmann equation, FourPhonon 1.3 for four-phonon scattering, and our own scripts for the sum over the three lowest branches, isotope scattering (by Tamura's formula), relaxations, force constants and T-matrix", "steps": ["The defect's spin and starting structure were taken from a separate search of ours in VASP, among several structures. By that search's energies in r²SCAN, set against HSE06's band edges, this is its stable charge for Fermi levels from 0 to 1.06 eV above the valence-band top, in a gap of 8.11 eV.", "It was relaxed in r²SCAN in supercells of 80 and 160 sites, and from r²SCAN's structure in HSE06 and in PBEsol in 80, each at that method's own lattice constants, in a uniform background charge. Its distances and stretching constants are given for the large supercell in r²SCAN, and for the small one in the other two.", "In each of those, force constants were calculated for the guest and its first neighbours, and for any far-moved or spin-bearing atoms and their neighbours, by moves of ±0.02 Å, with symmetry used for equivalent atoms. In r²SCAN's small supercell that was done for the nearest 29 atoms, out to about the second neighbours, and every method takes the outer ones' part from there. HSE06 and PBEsol take the change from the small supercell to the large one from r²SCAN. Further out, to about 8 Å, the change in the force constants comes from the defect's strain and the pure crystal's third-order constants.", "Each phonon's rate of scattering is the T-matrix's, which holds to all orders for one defect in an endless crystal (after Mingo and others, 2010). It's averaged over the defect's orientations, multiplied by the concentration, and added to the phonon's other rates. A rate that is given for a frequency is a weighted mean over the phonons within about 12% of it, each scaled to it as the fourth power (or within about 20% and as the square, for the pure crystal's). So near a sharp resonance it can be far from the rate at that very frequency. Mass and bonds interfere, so their separate parts don't add up to the whole. A resonance here is a frequency at which one scattering channel's phase shift rises through an odd multiple of π/2, where that channel scatters as strongly as it can. It may be sharp or very broad, and is counted only if the shift goes on by at least 0.1π before it falls back. The shifts are found with the crystal's spectrum smoothed over about 0.2% of its highest frequency, so a resonance that needs a sharper feature of that spectrum, such as a flat band's edge, isn't counted. In 200 tests on coarser grids of frequencies and wavevectors, 96% gave the same result within 3%. In the others the lowest resonance moved by up to 60%, or was found on only one grid.", "The pure crystal was relaxed in each method, at 0 K and with no thermal expansion. HSE06's was relaxed in r²SCAN with the hybrid's change in the forces and stress added, as found in a supercell of 80 atoms.", "Its harmonic force constants come from moving each atom by ±0.02 Å, in r²SCAN in a supercell of 160 atoms. HSE06's and PBEsol's are those, plus the method's own difference from r²SCAN in 80 atoms. Each supercell has one k-point, away from Γ, and a cutoff of 420 eV. The dipoles' long-range part has VASP's Born charges in PBEsol, and the electronic permittivity in r²SCAN from our DFT code. It's multiplied by 1.01 in HSE06 and 0.92 in PBEsol, as fitted to their distant force constants.", "Its third- and fourth-order constants were fitted to the forces in small, randomly shaken supercells, in r²SCAN and in PBEsol. HSE06 has no fit of its own. It takes r²SCAN's, with the third order multiplied by 0.99, the ratio of the two methods' cubic forces in one shaken supercell.", "The conductivity is the lattice's alone, with three-phonon, four-phonon and natural isotope scattering, and is a mean over directions unless one is named. Relaxation times were summed over a mesh of 2,535 wavevectors, except in the three lowest branches, which our own script summed over 6,000 distinct ones that crowd towards Γ. There the three- and four-phonon rates are interpolated, with the three-phonon ones near Γ calculated on meshes two and four times as fine. For longer waves than were calculated, both are taken to fall as the square of the frequency. What the full solution of the Boltzmann equation adds to the relaxation times' result was taken from a mesh of 441 wavevectors, and the tunnelling between branches was added."], "known_error": "This method missed our pass mark against measurements at 300 K. For 11 impurities that give few free carriers, r²SCAN's added thermal resistivity is typically off by a factor of 1.6, either way, where the mark was 1.5. The worst three are off by 2.5 to 3, and the conductivity itself typically by 22%. Of 21 pairs of their samples that differ clearly, 15 are in the right order. A twelfth impurity gave no result. No oxide is in that check. It's much worse for dopants that give free carriers. For five in Si, 3C-SiC and GaN, the measured added resistivity is typically four times r²SCAN's, and can be far more, probably because the carriers' own scattering is left out. So these values aren't those of a crystal with that many free carriers. The change in the force constants is cut off beyond the nearest atoms, in every method alike. Against r²SCAN's own forces for a frozen sound wave, on ten dopants, that put the bonds' part of the scattering off by about 10% in the middle of the acoustic band, and by a typical factor of 1.5 (2.7 at worst) at the lowest frequencies tested, either way. Against published calculations of 12 defects, r²SCAN's added resistivity is within 40% for nine. For three shallow dopants it's about two to four times smaller than theirs, which we haven't explained."}, "results": {"r²SCAN": {"mean_conductivity_at_300_K_without_free_carriers_W_per_m_K": {"pure": 38.8, "1e17 per cm³": 38.8, "1e18 per cm³": 38.5, "1e19 per cm³": 35.9, "1e20 per cm³": 24.2, "1e21 per cm³": 10.9}, "defects_per_cm3_that_lower_it_by": {"a tenth": 1.4e+19, "half": 2e+20}, "with_1e20_defects_per_cm3": {"fall_at_300_K_percent": 38, "added_thermal_resistivity_at_300_K_m_K_per_kW": 16, "conductivity_at_300_K_with_part_of_the_scattering_W_per_m_K": {"the change of mass alone": 38.8, "the change of the bonds alone": 24.1}, "other_conductivities_W_per_m_K": {"across c, at 300 K": {"pure": 38.9, "with_defects": 24.5}, "along c, at 300 K": {"pure": 38.7, "with_defects": 23.6}, "at 200 K": {"pure": 76.0, "with_defects": 38.0}, "at 400 K": {"pure": 26.5, "with_defects": 18.6}, "at 600 K": {"pure": 16.7, "with_defects": 13.3}, "with boundaries that limit free paths to 20 nm, at 300 K": {"pure": 13.3, "with_defects": 8.87}, "with boundaries that limit free paths to 100 nm, at 300 K": {"pure": 22.5, "with_defects": 13.2}, "with boundaries that limit free paths to 1000 nm, at 300 K": {"pure": 32.2, "with_defects": 18.7}}, "below_which_half_of_the_heat_is_carried_by_relaxation_times_at_300_K": {"frequency_THz": {"pure": 5.1}, "free_path_nm": {"pure": 53}}, "mean_scattering_rates_of_phonons_at_300_K_per_ns": {"2 THz": {"by_the_defects": 4.3, "by_their_mass_alone": 0.00037, "by_their_bonds_alone": 4.3, "in_the_pure_crystal": 33}, "3 THz": {"by_the_defects": 22, "by_their_mass_alone": 0.0018, "by_their_bonds_alone": 22, "in_the_pure_crystal": 75}, "4 THz": {"by_the_defects": 91, "by_their_mass_alone": 0.0058, "by_their_bonds_alone": 96, "in_the_pure_crystal": 130}, "6 THz": {"by_the_defects": 460, "by_their_mass_alone": 0.03, "by_their_bonds_alone": 460, "in_the_pure_crystal": 260}, "8 THz": {"by_the_defects": 380, "by_their_mass_alone": 0.075, "by_their_bonds_alone": 390, "in_the_pure_crystal": 360}, "12 THz": {"by_the_defects": 340, "by_their_mass_alone": 2.1, "by_their_bonds_alone": 340, "in_the_pure_crystal": 350}}}, "lowest_resonance": {"frequency_THz": 4.9}, "the_guest's_neighbours": [{"to": "2 O", "distance_Å": 1.28, "stretching_constant_eV_per_Å2": 36.8}, {"to": "2 Al", "distance_Å": 2.82, "stretching_constant_eV_per_Å2": 0.5}, {"to": "2 Al", "distance_Å": 3.08, "stretching_constant_eV_per_Å2": 0.5}], "O's_neighbours_in_the_pure_crystal": [{"to": "2 Al", "distance_Å": 1.85, "stretching_constant_eV_per_Å2": 6.7}, {"to": "2 Al", "distance_Å": 1.97, "stretching_constant_eV_per_Å2": 1.5}], "principal_stiffnesses_against_moving_that_atom_alone_eV_per_Å2": {"N": [7.7, 51.4, 53.1], "O in the pure crystal": [12.8, 19.9, 25.5]}}, "HSE06": {"mean_conductivity_at_300_K_without_free_carriers_W_per_m_K": {"pure": 36.7, "1e17 per cm³": 36.6, "1e18 per cm³": 36.4, "1e19 per cm³": 34.0, "1e20 per cm³": 23.2, "1e21 per cm³": 10.5}, "defects_per_cm3_that_lower_it_by": {"a tenth": 1.4e+19, "half": 2.2e+20}, "with_1e20_defects_per_cm3": {"fall_at_300_K_percent": 37, "added_thermal_resistivity_at_300_K_m_K_per_kW": 16, "conductivity_at_300_K_with_part_of_the_scattering_W_per_m_K": {"the change of mass alone": 36.6, "the change of the bonds alone": 23.1}, "other_conductivities_W_per_m_K": {"across c, at 300 K": {"pure": 36.7, "with_defects": 23.5}, "along c, at 300 K": {"pure": 36.6, "with_defects": 22.6}, "at 200 K": {"pure": 71.3, "with_defects": 36.2}, "at 400 K": {"pure": 25.2, "with_defects": 17.9}, "at 600 K": {"pure": 15.9, "with_defects": 12.8}, "with boundaries that limit free paths to 20 nm, at 300 K": {"pure": 12.9, "with_defects": 8.69}, "with boundaries that limit free paths to 100 nm, at 300 K": {"pure": 21.5, "with_defects": 12.8}, "with boundaries that limit free paths to 1000 nm, at 300 K": {"pure": 30.5, "with_defects": 18.0}}, "below_which_half_of_the_heat_is_carried_by_relaxation_times_at_300_K": {"frequency_THz": {"pure": 5.1}, "free_path_nm": {"pure": 51}}, "mean_scattering_rates_of_phonons_at_300_K_per_ns": {"2 THz": {"by_the_defects": 4.6, "by_their_mass_alone": 0.00038, "by_their_bonds_alone": 4.6, "in_the_pure_crystal": 35}, "3 THz": {"by_the_defects": 23, "by_their_mass_alone": 0.0019, "by_their_bonds_alone": 23, "in_the_pure_crystal": 80}, "4 THz": {"by_the_defects": 99, "by_their_mass_alone": 0.006, "by_their_bonds_alone": 110, "in_the_pure_crystal": 140}, "6 THz": {"by_the_defects": 460, "by_their_mass_alone": 0.031, "by_their_bonds_alone": 460, "in_the_pure_crystal": 280}, "8 THz": {"by_the_defects": 380, "by_their_mass_alone": 0.072, "by_their_bonds_alone": 380, "in_the_pure_crystal": 380}, "12 THz": {"by_the_defects": 340, "by_their_mass_alone": 2.2, "by_their_bonds_alone": 340, "in_the_pure_crystal": 380}}}, "lowest_resonance": {"frequency_THz": 4.9}, "the_guest's_neighbours": [{"to": "2 O", "distance_Å": 1.26, "stretching_constant_eV_per_Å2": 44.3}, {"to": "2 Al", "distance_Å": 2.87, "stretching_constant_eV_per_Å2": 0.6}, {"to": "2 Al", "distance_Å": 3.06, "stretching_constant_eV_per_Å2": 0.7}], "O's_neighbours_in_the_pure_crystal": [{"to": "2 Al", "distance_Å": 1.85, "stretching_constant_eV_per_Å2": 6.4}, {"to": "2 Al", "distance_Å": 1.97, "stretching_constant_eV_per_Å2": 1.4}], "principal_stiffnesses_against_moving_that_atom_alone_eV_per_Å2": {"N": [7.9, 57.5, 63.2], "O in the pure crystal": [12.7, 19.8, 25.4]}}, "PBEsol": {"mean_conductivity_at_300_K_without_free_carriers_W_per_m_K": {"pure": 35.9, "1e17 per cm³": 35.9, "1e18 per cm³": 35.6, "1e19 per cm³": 33.1, "1e20 per cm³": 22.3, "1e21 per cm³": 9.96}, "defects_per_cm3_that_lower_it_by": {"a tenth": 1.4e+19, "half": 2e+20}, "with_1e20_defects_per_cm3": {"fall_at_300_K_percent": 38, "added_thermal_resistivity_at_300_K_m_K_per_kW": 17, "conductivity_at_300_K_with_part_of_the_scattering_W_per_m_K": {"the change of mass alone": 35.9, "the change of the bonds alone": 22.2}, "other_conductivities_W_per_m_K": {"across c, at 300 K": {"pure": 36.1, "with_defects": 22.7}, "along c, at 300 K": {"pure": 35.5, "with_defects": 21.4}, "at 200 K": {"pure": 69.5, "with_defects": 34.5}, "at 400 K": {"pure": 24.7, "with_defects": 17.3}, "at 600 K": {"pure": 15.6, "with_defects": 12.4}, "with boundaries that limit free paths to 20 nm, at 300 K": {"pure": 12.7, "with_defects": 8.48}, "with boundaries that limit free paths to 100 nm, at 300 K": {"pure": 21.2, "with_defects": 12.4}, "with boundaries that limit free paths to 1000 nm, at 300 K": {"pure": 29.9, "with_defects": 17.3}}, "below_which_half_of_the_heat_is_carried_by_relaxation_times_at_300_K": {"frequency_THz": {"pure": 5.0}, "free_path_nm": {"pure": 49}}, "mean_scattering_rates_of_phonons_at_300_K_per_ns": {"2 THz": {"by_the_defects": 5.2, "by_their_mass_alone": 0.00042, "by_their_bonds_alone": 5.3, "in_the_pure_crystal": 36}, "3 THz": {"by_the_defects": 28, "by_their_mass_alone": 0.0021, "by_their_bonds_alone": 28, "in_the_pure_crystal": 81}, "4 THz": {"by_the_defects": 140, "by_their_mass_alone": 0.0067, "by_their_bonds_alone": 150, "in_the_pure_crystal": 140}, "6 THz": {"by_the_defects": 450, "by_their_mass_alone": 0.037, "by_their_bonds_alone": 450, "in_the_pure_crystal": 280}, "8 THz": {"by_the_defects": 370, "by_their_mass_alone": 0.083, "by_their_bonds_alone": 370, "in_the_pure_crystal": 360}, "12 THz": {"by_the_defects": 340, "by_their_mass_alone": 2.4, "by_their_bonds_alone": 330, "in_the_pure_crystal": 380}}}, "lowest_resonance": {"frequency_THz": 4.6}, "the_guest's_neighbours": [{"to": "2 O", "distance_Å": 1.28, "stretching_constant_eV_per_Å2": 35.7}, {"to": "2 Al", "distance_Å": 2.86, "stretching_constant_eV_per_Å2": 0.4}, {"to": "2 Al", "distance_Å": 3.05, "stretching_constant_eV_per_Å2": 0.5}], "O's_neighbours_in_the_pure_crystal": [{"to": "2 Al", "distance_Å": 1.86, "stretching_constant_eV_per_Å2": 6.4}, {"to": "2 Al", "distance_Å": 1.97, "stretching_constant_eV_per_Å2": 1.6}], "principal_stiffnesses_against_moving_that_atom_alone_eV_per_Å2": {"N": [7.0, 48.4, 51.4], "O in the pure crystal": [11.6, 18.5, 23.9]}}}, "agreement": "At 300 K, 1e20 of these defects per cm³ lower the mean conductivity by 38% in r²SCAN, 37% in HSE06 and 38% in PBEsol. So the methods agree closely on the added resistivity, whose largest value is 1.09 times the smallest. Beside that of the O that it replaces, the guest's mean stiffness is 93% higher in r²SCAN, 122% higher in HSE06 and 98% higher in PBEsol. In every method the change of the bonds alone scatters more than that of mass. The lowest resonance is at 4.9 THz in r²SCAN, 4.9 THz in HSE06 and 4.6 THz in PBEsol.", "structure": {"host": {"cell_in_Å": {"r²SCAN": {"a": 4.754, "c": 12.98}, "HSE06": {"a": 4.751, "c": 12.973}, "PBEsol": {"a": 4.773, "c": 13.008}}, "sites_in_r²SCAN": [["Al", "12c", 0.0, 0.0, 0.1482], ["O", "18e", 0.3063, 0.0, 0.25]], "starting_structure": "a measured one from the Crystallography Open Database"}, "the_guest's_place_in_r²SCAN_as_fractions_of_the_cell": [0.993, 0.0, 0.25], "nearby_atoms_in_r²SCAN_in_Å_from_the_guest_with_x_along_a_and_y_in_the_plane_of_a_and_b": [["N", 0.0, 0.0, 0.0], ["O", -0.7, 1.07, 0.04], ["O", -0.7, -1.07, -0.04], ["O", -1.66, 0.09, -2.19], ["O", 0.8, -1.48, -2.17], ["O", -1.66, -0.09, 2.19], ["O", 0.8, 1.48, 2.17], ["O", 0.96, 1.41, -2.17], ["O", 0.96, -1.41, 2.17], ["Al", 0.03, 0.01, -2.82], ["Al", 0.03, -0.01, 2.82], ["Al", 0.09, -2.78, -0.92], ["Al", 0.09, 2.78, 0.92], ["Al", -2.45, 1.35, -0.92], ["Al", -2.45, -1.35, 0.92], ["Al", 2.49, 1.51, -0.98], ["Al", 2.49, -1.51, 0.98]]}, "notes": {"on all the methods": ["These values are for this defect alone, spread at random, with no clusters or precipitates. The higher concentrations may be far more than the crystal can dissolve.", "A charged defect comes with free carriers or with other defects that balance its charge, and their own scattering is left out, as is any heat that carriers conduct. For a shallow dopant, the free carriers can scatter more than the dopant does.", "The charge's pull on the ions is included only within the supercell. In 16 tests in r²SCAN, carrying it on to 11 Å by Coulomb's law typically raised the added resistivity by about 10% (from −4 to +21%), so it's probably a little low here, unless other charges screen that pull. The rates at the lowest frequencies typically rose by half, and at most nearly threefold, while some others fell. In 56 more tests it moved the lowest resonance by over 10% in about a tenth, and at most by a factor of two.", "In r²SCAN the guest has moved 1.5 Å off the site of the O that it replaces, so it isn't a plain substitution, and is more like an interstitial beside a vacancy.", "Spin–orbit coupling is left out.", "In r²SCAN, the added resistivity at 1e20 per cm³ changes by 0.26% without the finest mesh of wavevectors, by relaxation times, and by 1.6% if the second neighbours' own force constants come from the strain alone.", "One of the pure crystal's shear moduli can be found from its long waves in two ways, which elasticity requires to agree. As speeds of sound, they differ by 7% in r²SCAN, probably from errors in the supercell's most distant force constants. ", "The pure crystal's own force constants and scattering rates were calculated once beforehand, in 304 core-hours, which the runs below leave out.", "VASP prints its BRMIX warning once in a charged cell's first, rough run, since that starts from neutral atoms' density. That one is harmless."]}, "run_times": ["r²SCAN relaxation in VASP, 3 runs (80 to 160 atoms): 434 to 1,826 s each on 16 vCPUs (AMD EPYC, Intel Xeon).", "r²SCAN force constants in VASP, 7 runs (80 to 160 atoms): 1,560 to 2,742 s each on 16 vCPUs (AMD EPYC, Intel Xeon).", "the change in the force constants, and the supercell's stability, 8 runs: 1 to 3 s each on 4 vCPUs (AMD EPYC).", "the T-matrix, and the Boltzmann equation in phono3py, 3 runs: 223 to 322 s each on 16 vCPUs (AMD EPYC, Intel Xeon).", "the scattering's phase shifts, for any resonances, 3 runs: 75 to 107 s each on 16 vCPUs (AMD EPYC, Intel Xeon).", "HSE06 relaxation in VASP (80 atoms): 660 s on 16 vCPUs (AMD EPYC).", "HSE06 force constants in VASP, 4 runs (80 atoms): 1,016 to 3,297 s each on 16 vCPUs (AMD EPYC, Intel Xeon).", "PBEsol relaxation in VASP (80 atoms): 195 s on 16 vCPUs (AMD EPYC).", "PBEsol force constants in VASP (80 atoms): 1,280 s on 16 vCPUs (AMD EPYC)."]}